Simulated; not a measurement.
{"formula": "RbTl2BiBr6", "space_group": "R3", "property": "Bader charges", "method": {"name": "r²SCAN+rVV10, with Bader's analysis of the density", "program": "our DFT code", "known_error": "In our tests on over 100 crystals, our DFT code's and VASP's mean charges of an element differed by 0.01 e in the median, and by about 0.3 e at most, in perchlorates, where our DFT code's match a calculation with all the electrons."}, "notes": ["A Bader charge is not an oxidation state: in a salt it's usually smaller, and in an alloy it also counts how the atoms share the space.", "Our own script averages the atoms' charges, and gives any maximum of the density on a bond between two like atoms of a non-metal or metalloid to those atoms.", "The values leave out spin–orbit coupling.", "The remaining notes are on the crystal's structure and ground state.", "Without spin–orbit coupling, the gap in r²SCAN+rVV10 of a compound of Pb, Bi or Po can be far wider than the real one, as it is in PbTe and Bi₂Te₃.", "With spin–orbit coupling a gap in r²SCAN+rVV10 is usually too narrow, so it needn't be nearer the real one than the gap without."], "caution": "The crystal's structure or ground state is in some doubt; see the notes after the results.", "structure": {"cell": {"a": 8.315, "c": 19.325}, "sites": [["Rb", "3a", 0, 0, 0], ["Tl", "3a", 0, 0, 0.2182], ["Tl", "3a", 0, 0, 0.7398], ["Bi", "3a", 0, 0, 0.5195], ["Br", "9b", -0.0051, 0.7302, 0.613], ["Br", "9b", 0.0653, 0.3501, 0.1086]], "relaxed_in": "r²SCAN+rVV10", "starting_structure": "a calculated one from the Alexandria database"}, "values": {"mean_charges_e": {"Rb": 0.85, "Tl": 0.7, "Bi": 1.55, "Br": -0.63}, "mean_basin_volumes_Å3": {"Rb": 28.1, "Tl": 34.9, "Bi": 22.2, "Br": 41.8}}, "ground_state": {"method": "r²SCAN+rVV10", "program": "our DFT code", "energy_above_hull_meV_per_atom": 61, "magnetic_order": "none"}, "notes_on_the_results": {"notes": ["The basins leave out 4% of the cell, where the density is under 0.001 electrons per bohr³.", "The remaining notes are on the crystal's structure and ground state.", "The crystal's relaxation moved far from the starting structure."]}, "run_times": {"this_property": ["Our DFT code, r²SCAN+rVV10 single point with Bader charges (10 atoms, 5×5×5 k-mesh): 50 s on 4 vCPUs (Intel Xeon)."]}}